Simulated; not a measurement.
{"formula": "Ag5IO6", "space_group": "R-3c", "property": "the band gap in LAK, TASK, mTASK or HLE17, semilocal stand-ins for a hybrid", "method": {"name": "a meta-GGA made for gaps, starting from the crystal as relaxed in r²SCAN", "program": "VASP 6.6.1", "settings": {"functional": "mTASK"}, "run_in": "mTASK", "in_general": "Each meta-GGA is self-consistent on the ground state's structure and magnetic order, without spin–orbit coupling. Against measured gaps, our mean signed errors for s–p semiconductors and for insulators over 4.5 eV were: TASK +0.1 and −0.5 eV, mTASK +0.4 and +0.5, LAK −0.2 and −2.4, HLE17 −0.3 and −1.7, and r²SCAN −0.6 and −2.5. All were low for oxides with empty d shells, and TASK averaged −0.7 in oxides and fluorides. VASP gives the levels, and our own scripts find the band edges. Any check in GPAW calls Libxc through a wrapper of our own for LAK and HLE17, and makes some of its PAW files afresh."}, "values": {"band_gap_in_mTASK_in_eV": 0.74, "excess_of_the_least_direct_gap_over_the_band_gap_in_mTASK_in_eV": 0.07}, "structure": {"cell": {"a": 5.9, "c": 32.557}, "sites": [["Ag", "12c", 0, 0, 0.1486], ["Ag", "18e", 0.2962, 0, 0.25], ["I", "6b", 0, 0, 0], ["O", "36f", 0.051, 0.2873, 0.4666]], "relaxed_in": "r²SCAN", "starting_structure": "a measured one from the Crystallography Open Database"}, "notes_on_the_results": {"notes": ["Band gap in mTASK, by VASP, on the structure that r²SCAN gave: 0.74 eV, indirect, from a point near k = (0, 0.39, 0.24) to Γ. The least direct gap is 0.81 eV, at Γ. Here k is in the reciprocal axes of the conventional cell.", "Band gap in r²SCAN itself, by our DFT code in the ground state: 0.31 eV, indirect, from the zone-boundary point k = (0, 0.5, 1) to Γ."]}, "run_times": {"this_calculation": ["VASP, mTASK ground state and band-edge search (24 atoms, 64 k-points): 17 min on 16 vCPUs (AMD EPYC)."]}}